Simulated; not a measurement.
{"formula": "Nb3Br8", "space_group": "R-3m", "property": "refractive index and optical absorption", "method": {"name": "r²SCAN+rVV10 by independent particles, moved to HSE06's gap, without excitons, local fields, phonons or spin–orbit coupling", "program": "dft", "known_error": "We have no test on magnets, and in our tests on 54 other crystals with direct gaps over 1.2 eV, it missed the refractive index measured below the gap by 3% on average."}, "notes": ["In a magnet one shift for all transitions is crude, and those within an ion's own shell, which colour many such crystals, are missing. Local fields would lower the index and the absorption most for light polarised perpendicular to its layers. In our tests on four layered semiconductors, that index less the one within the layers was 0.2 to 0.6 too high, so a large birefringence may be half the real one, and a small one many times too small or of the wrong sign.", "The onsets share the error of HSE06's gap. We have no test on such magnets, and in our tests on 44 magnetic insulators of 3d metals HSE06 missed the measured gap by 0.7 eV on average.", "Coordinates of k are in the reciprocal axes of the conventional cell.", "The remaining notes are on the crystal's structure and ground state.", "r²SCAN+rVV10 can choose the wrong magnetic order, or give one to a crystal that really has none."], "caution": "Some of these results are doubtful; see the notes after them.", "structure": {"cell": {"a": 7.087, "c": 39.099}, "sites": [["Nb", "18h", 0.1343, 0.8657, 0.4154], ["Br", "6c", 0, 0, 0.2151], ["Br", "6c", 0, 0, 0.3648], ["Br", "18h", 0.1636, 0.8364, 0.9546], ["Br", "18h", 0.1666, 0.8334, 0.5398]], "relaxed_in": "r²SCAN+rVV10", "starting_structure": "a measured one from the Crystallography Open Database"}, "values": {"refractive_index_at_long_wavelengths": 2.79, "electronic_permittivity": 7.78, "refractive_index_at_589_nm": 2.27, "refractive_index_at_589_nm_by_polarisation": {"across c": 2.39, "along c": 2.06}, "birefringence_at_long_wavelengths": 0.159, "birefringence_at_589_nm": 0.331, "abbe_number": null, "onset_of_direct_absorption_at_1_per_μm_eV": 1.26, "onset_above_band_gap_eV": 0.1, "onset_of_direct_absorption_at_10_per_μm_eV": 1.27, "direct_absorption_at_589_nm_per_μm": 11, "efficiency_of_an_ideal_solar_cell_0.5_μm_thick_by_direct_absorption_percent": 25.6}, "measured": ["The measured optical gap is 0.37 eV, at room temperature, from a Tauc plot of absorption, on a single crystal, taken here to be of the form with space group R-3m (Date et al., arXiv:2410.16199, 2024).", "A measured optical gap includes the effect of vibrations, which usually narrow it, by as much as 1 eV in the widest gaps. The exciton's binding lowers it too, and only some calculations include that. It can lie above a calculated one where the gap is indirect or forbidden, or where it is read from a Tauc plot, which depends on the kind of transition that is assumed."], "ground_state": {"method": "r²SCAN+rVV10", "program": "dft", "energy_above_hull_meV_per_atom": 0, "magnetic_order": "antiferromagnetic"}, "notes_on_the_results": {"notes": ["Every transition is moved up by 0.63 eV, which makes the least direct gap 1.26 eV, as in HSE06. The band gap in HSE06 is 1.16 eV, and without phonons nothing is absorbed between the two.", "The transition across r²SCAN+rVV10's least direct gap, at the zone-boundary point k = (0, 0, 1.5), is weak: its Kane energy 2|p|²/m is 0.13 eV, as a mean over polarisations (0.00 across c and 0.39 along c). The first transition at that point whose mean Kane energy is 1 eV or more lies 2.34 eV higher. But absorption is strong just above that gap, so the transition across the least direct gap doesn't describe the edge.", "Up to 8 eV, the mean ε₂, smoothed, has 6 peaks, of which the lowest in energy and the most prominent are 6.4 at 1.6 eV, 7.3 at 3.7 eV, 8.2 at 4.3 eV and 7.9 at 6.8 eV.", "Light of 589 nm lies above the direct gap, so the index there is the real part of a complex one, which we haven't tested and which can change fast with the wavelength. The mean index rises by 0.6962 from 656 to 486 nm, for an Abbe number of 1.8, which doesn't count, since the crystal absorbs at or near those wavelengths.", "Sunlight (AM1.5G) offers 41.8 mA/cm² above the band gap of 1.16 eV, of which a film 500 nm thick on a mirror, with no reflection at its front, absorbs 32.2 by direct transitions. With only the radiative loss of a perfect absorber with that gap, a film's efficiency would be 25.6%.", "The remaining notes are on the crystal's structure and ground state.", "Where a spin is spread over several atoms, as here, the gap in r²SCAN+rVV10 was typically about half of HSE06's in our tests."]}, "run_times": {"this_property": ["HSE06 single point with band energies (22 atoms, 16 k-points, bands at 3 k-points, spin-polarised): 2.0 min on 16 vCPUs (AMD EPYC).", "r²SCAN+rVV10 single point with independent-particle optics, 2 runs (22 atoms, 81 k-points, spin-polarised): 92 s (1 k-point for the optics, 63 empty bands) and 18 min (133 empty bands) on 16 vCPUs (AMD EPYC).", "Together these used 5.7 vCPU-hours."]}}